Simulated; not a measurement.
{"formula": "ZrTi4N6", "space_group": "Cmcm", "property": "band gap", "method": {"name": "HSE06, without phonons or spin–orbit coupling", "program": "dft", "known_error": "In our tests HSE06 closed several narrow gaps, of up to 0.3 eV, and an optical one of 0.75 eV. A zero can also be false where the real crystal has a lower symmetry."}, "notes": ["The calculation keeps the crystal's symmetry, so it could miss a gap that needs orbitals or charges to order, or atoms to pair."], "structure": {"cell": {"a": 2.974, "b": 9.845, "c": 15.167}, "sites": [["Zr", "4c", 0, 0.1503, 0.25], ["Ti", "8f", 0, 0.1025, 0.6331], ["Ti", "8f", 0, 0.3655, 0.5462], ["N", "4a", 0, 0, 0], ["N", "4c", 0, 0.8118, 0.25], ["N", "8f", 0, 0.2689, 0.0852], ["N", "8f", 0, 0.46, 0.6626]], "relaxed_in": "r²SCAN", "starting_structure": "a calculated one from the Alexandria database"}, "values": {"band_gap_eV": 0.0}, "ground_state": {"method": "r²SCAN", "program": "dft", "energy_above_hull_meV_per_atom": 0, "band_gap_eV": 0.0, "magnetic_order": "none"}, "run_times": {"this_property": ["HSE06 single point with band energies (22 atoms, 96 k-points, bands at 5 k-points): 3.7 min on 16 vCPUs (AMD EPYC).", "HSE06 single point (22 atoms, 96 k-points): 2.6 min on 16 vCPUs (AMD EPYC).", "Together these used 1.7 vCPU-hours."]}}